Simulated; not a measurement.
{"formula": "YCoGa6", "space_group": "P4/mmm", "property": "plasma frequency and Fermi velocity", "method": {"name": "r²SCAN", "program": "The DFT code and BoltzTraP2 26.3.1", "known_error": "In our tests on 28 metals, its plasma frequencies missed the measured ones by 13% in the median and were mostly too high, most of all in the magnets Fe and FeSn, at 1.7 and 2.6 times the measured."}, "notes": ["BoltzTraP2 interpolated the bands from 354 irreducible k-points. The sums over the Fermi surface are at 300 K, without spin–orbit coupling. The plasma frequency is Drude's, unscreened. All electrons are taken to have one mean free path λ, which isn't calculated. Correlations that make electrons heavier are left out.", "The remaining notes are on the crystal's structure and ground state.", "r²SCAN puts the magnetic metals Cr, Fe and Co too low in energy beside many of their compounds, so one that has been made can seem unstable, most of all where that element is among its competing phases."], "values": {"plasma_frequency_eV": 5.0, "rms_fermi_velocity_1e5_m_per_s": 7.09, "resistivity_times_mean_free_path_1e-16_ohm_m2": 14.9, "lowest_plasma_frequency_eV": 4.44, "highest_plasma_frequency_eV": 5.26, "resistivity_times_mean_free_path_along_best_axis_1e-16_ohm_m2": 13.4, "resistivity_times_mean_free_path_along_worst_axis_1e-16_ohm_m2": 19.3}, "structure": {"cell": {"a": 4.098, "c": 8.171}, "sites": [["Y", "1a", 0, 0, 0], ["Co", "1b", 0, 0, 0.5], ["Ga", "2h", 0.5, 0.5, 0.1459], ["Ga", "4i", 0, 0.5, 0.3395]], "relaxed_in": "r²SCAN", "starting_structure": "a calculated one from the Alexandria database"}, "ground_state": {"method": "r²SCAN", "program": "dft", "energy_above_hull_meV_per_atom": 38, "magnetic_order": "none"}, "notes_on_the_results": {"notes": ["The plasma frequency is 5.26 eV in the ab plane and 4.44 along c, with a root mean square of 5.00. On their own k-mesh, these sums have 0.33 states per eV and atom at the Fermi level.", "The resistivity times λ is 13.4 × 10⁻¹⁶ Ω m² in the ab plane and 19.3 along c, with a harmonic mean of 14.9."]}, "run_times": {"this_property": ["r²SCAN single point with band energies, 2 runs (8 atoms, 384 k-points): 13 s (bands at 65 k-points) and 15 s (bands at 160 k-points) on 4 vCPUs.", "r²SCAN single point with band energies, 3 runs (8 atoms, 384 k-points): from 6 s (bands at 354 k-points) to 11 s (bands at 320 k-points) on 16 vCPUs (Intel Xeon), summing to 27 s.", "BoltzTraP2, band interpolation and Boltzmann transport, 3 runs (8 atoms, 4 bands): from 5 s (65 irreducible k-points) to 13 s (160 irreducible k-points) on 4 vCPUs, summing to 24 s.", "Together these used 11 vCPU-minutes."]}}